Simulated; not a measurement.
{"material": "amorphous SiO₂/largely crystalline HfO₂ with an oxide layer of 50% Ga and 50% Sc, at 3.6×10¹⁴ cations/cm²", "family": "thinner and thicker dipole layers between amorphous silica and largely crystalline hafnia", "design": {"dopant": "Sc", "codopant": "Ga", "share": 50, "cations": 4}, "added_cations_1e14_per_cm2": {"Ga": 1.81, "Sc": 1.81}, "method": "Learned potentials made this structure. NEP89 quenched the two films, and PET-MAD relaxed them, and then, with every mass set to 25 u, melted the middle of the stack at 5000 K, held it at 3200 K for 4.5 ps, cooled it to 1400 K in 9 ps and then to 100 K, and relaxed it. r²SCAN at 500 eV (PAW, Γ point, dipole correction) then relaxed it for up to 12 steps, towards 0.12 eV/Å. Atoms tagged 0 stayed where the potentials put them, and those tagged 2 moved as one body. The undoped stacks' and crystalline oxides' values were calculated beforehand in the DFT code, with the same PAW files. A threshold shift is the vacuum step of a blank, which is the same stack with a layer of HfO₂, less this stack's. The blank's layer has as many cations as this one. What HSE06 adds to the blank is taken from a blank with eight. No cell was tested for whether bonds still join the silica to the hafnia.", "check_against_measurements": "At this dose the method failed its check. With La, Al and Y, mean shifts from the blank were 0.165 V off, where predicting no shift gives 0.166, though the three came out in the measured order. From the stack with no layer, which wasn't the check's zero, they were 0.05 V off. The measured values were interpolated or scaled from other doses, and the other elements and quantities are unchecked at this one. No measured shift was compared for Ga. Measured with Sc alone, in other stacks: −0.05 V for a whole film of its oxide, with fixed charge taken out (Adachi et al., ECS Transactions 11(4), 157, 2007).", "limits": "There is no silicon channel, gate metal or fixed charge, and the layer was put at the interface by hand. The potentials have no explicit long-range electrostatics. PET-MAD's energies favour large dipoles more than r²SCAN's do, so it probably exaggerates differences between layers. The slab's free faces can set its gap. The melt's height is fixed by an assumed volume for each oxide, which the added thickness mostly repeats.", "note": "This is one small glass. Its step scatters from glass to glass by 0.6 to 1.2 V, depending on the layer, so only the mean of many is a prediction. A state's shares are as the DFT code divides it among the atoms, and another division would give other shares.", "zero_of_the_shifts": "The blank only adds HfO₂ to HfO₂, which should shift nothing, yet its vacuum step lies 0.21 ± 0.05 V from that of the stack with no layer, for an unknown cause. So the zero of these shifts is unsure by about that much, and those from the blank were mostly more negative than the measured ones. This layer's mean shift is negative from the blank and positive from the stack with no layer, so the calculation doesn't show which way it moves a threshold.", "threshold_shift_of_all_cells_V": {"mean": -0.055, "standard_error": 0.077, "cells": 127, "mean_from_the_stack_with_no_layer": 0.153}, "r2SCAN": {"vacuum_step_hafnia_less_silica_eV": -1.784, "slab_gap_eV": 4.385, "highest_filled_state_shares": {"Si": 0.0, "O": 0.96, "Hf": 0.04, "Sc": 0.0, "Ga": 0.0}, "lowest_empty_state_shares": {"Si": 0.0, "O": 0.38, "Hf": 0.6, "Sc": 0.02, "Ga": 0.0}, "threshold_shift_V": 0.622, "largest_force_left_eV_per_angstrom": 0.096, "dopants": {"Ga": {"effective_coordination_number": 3.96, "oxygen_bond_angstrom": 1.831, "share_of_its_oxygens_on_Si": 0.25, "share_of_its_oxygens_on_Hf": 0.75}, "Sc": {"effective_coordination_number": 4.18, "oxygen_bond_angstrom": 2.024, "share_of_its_oxygens_on_Si": 0.3, "share_of_its_oxygens_on_Hf": 0.8}}, "Si_O_Si_bridges": 42, "oxygens_on_one_Si": 12, "O_O_bonds": 0}, "structure_from_the_learned_potentials": {"cell_angstrom": [10.5, 10.5, 28.0], "elements": "Si Si O O Si O O Si O Si Si Si O O O O Si Si O O O O Si O O O O O Si O Si O O O O O Si O Si O Si O O O O O O O O O Si O Si Si Si Si O Si O O O O O Si Si O O O O O O Si O Hf O Hf O O O O O O O O O Hf O Hf Hf O O O O O O Hf Hf O Hf Hf O O O O O O Hf Hf O Hf Hf Hf O O Hf O Hf O O Hf O Hf O O Hf Hf O Hf O O O O O O Hf O O O O Hf O Hf O O O Sc O O Ga Ga O Sc O O", "tags": "0110000100011010001011010101101001010110101110000001011100011110110101012221211111212112122112121111211222211121222122222222121122211122112211111111111111", "positions_angstrom": [[4.136, 7.156, 6.487], [8.903, 10.256, 12.615], [7.558, 3.334, 11.307], [8.192, 3.64, 8.806], [0.783, 10.255, 6.139], [3.46, 0.611, 9.171], [5.888, 6.121, 8.706], [6.004, 6.889, 16.811], [10.328, 5.417, 8.084], [1.398, 2.364, 6.633], [1.23, 7.497, 6.058], [6.01, 7.03, 11.742], [8.924, 9.464, 11.212], [1.045, 3.868, 6.209], [3.231, 5.209, 10.914], [9.166, 0.664, 9.004], [3.33, 0.616, 7.564], [4.938, 7.411, 9.103], [6.067, 5.456, 12.23], [4.761, 0.127, 7.025], [6.173, 2.955, 13.352], [5.217, 2.19, 17.15], [5.347, 4.935, 7.684], [2.972, 0.713, 11.901], [4.253, 4.158, 8.593], [5.917, 8.085, 12.952], [7.31, 9.97, 7.24], [1.285, 6.612, 10.079], [8.87, 7.883, 10.895], [4.71, 5.647, 6.368], [8.756, 3.669, 10.302], [0.608, 2.029, 8.014], [0.932, 1.259, 5.504], [1.072, 0.631, 10.189], [3.703, 7.352, 8.046], [5.018, 3.358, 11.001], [5.804, 9.42, 7.309], [2.608, 2.787, 10.206], [9.919, 5.565, 12.267], [8.168, 1.87, 6.859], [10.471, 1.496, 9.406], [9.794, 10.191, 6.736], [8.795, 9.109, 13.789], [7.522, 0.634, 12.675], [2.47, 7.388, 12.393], [0.265, 6.257, 5.615], [1.03, 7.616, 7.688], [5.348, 8.243, 6.24], [2.071, 10.156, 7.158], [5.714, 8.797, 8.812], [7.937, 3.423, 7.232], [10.0, 2.657, 10.413], [8.584, 0.428, 7.483], [2.603, 1.166, 10.419], [3.768, 3.905, 10.137], [2.039, 6.162, 11.445], [6.418, 3.913, 7.055], [10.377, 4.962, 6.522], [2.784, 7.264, 5.63], [4.776, 7.326, 10.704], [9.715, 7.172, 12.112], [9.32, 5.075, 10.839], [9.19, 4.97, 13.578], [0.256, 6.779, 8.853], [6.861, 1.563, 13.809], [7.368, 7.319, 10.919], [2.973, 2.084, 6.934], [9.49, 7.608, 9.425], [0.846, 8.879, 5.288], [1.006, 5.241, 12.336], [8.918, 4.305, 6.277], [6.192, 3.852, 11.982], [3.53, 0.256, 22.648], [10.15, 7.253, 21.184], [6.016, 2.004, 20.884], [8.709, 5.304, 18.492], [6.013, 5.503, 20.892], [4.499, 7.258, 19.072], [7.974, 1.104, 18.114], [7.283, 6.604, 17.745], [7.31, 3.954, 18.868], [3.792, 8.91, 14.645], [0.764, 9.002, 20.892], [2.097, 5.996, 17.864], [0.762, 5.504, 20.898], [0.784, 7.35, 17.244], [9.838, 6.627, 15.927], [2.237, 2.005, 22.276], [4.194, 1.849, 15.401], [8.778, 3.752, 22.653], [8.739, 2.009, 20.689], [5.212, 8.373, 16.897], [1.974, 6.779, 15.423], [3.492, 2.011, 20.692], [7.323, 9.627, 15.935], [10.149, 3.754, 21.181], [0.566, 3.103, 17.412], [3.875, 3.647, 14.866], [1.472, 0.032, 16.353], [8.626, 0.586, 16.403], [6.014, 9.003, 20.889], [1.518, 1.392, 18.227], [10.262, 3.891, 19.053], [3.49, 9.002, 20.696], [3.528, 3.753, 22.651], [8.736, 5.503, 20.696], [2.236, 5.502, 22.281], [3.976, 9.101, 18.322], [7.841, 1.796, 15.054], [5.655, 8.996, 14.658], [2.235, 9.002, 22.279], [8.609, 8.143, 15.431], [8.778, 0.256, 22.643], [8.777, 7.254, 22.654], [7.484, 9.002, 22.277], [10.09, 6.916, 18.782], [10.152, 0.254, 21.176], [6.337, 3.752, 22.702], [3.487, 5.503, 20.694], [7.486, 2.005, 22.273], [3.527, 7.253, 22.649], [4.902, 0.254, 21.178], [6.339, 0.256, 22.702], [1.087, 3.752, 22.708], [3.789, 5.397, 18.605], [7.484, 5.502, 22.279], [9.953, 9.279, 16.596], [3.439, 1.916, 18.496], [1.089, 0.255, 22.702], [1.087, 7.256, 22.712], [6.336, 7.254, 22.705], [2.295, 1.316, 14.932], [4.811, 0.343, 19.093], [2.69, 3.592, 17.538], [4.899, 3.753, 21.177], [8.738, 9.0, 20.694], [9.192, 4.16, 16.813], [3.476, 0.38, 16.956], [0.764, 2.005, 20.889], [4.899, 7.251, 21.178], [4.679, 3.592, 19.148], [6.537, 2.258, 18.708], [1.254, 9.452, 14.564], [0.968, 4.108, 15.639], [2.055, 8.908, 17.663], [2.775, 4.951, 15.777], [5.548, 0.671, 14.371], [10.452, 1.44, 16.313], [2.329, 7.972, 14.1], [9.838, 4.863, 15.242], [10.164, 0.69, 12.868], [1.55, 0.478, 13.243], [6.712, 7.174, 15.328], [4.83, 5.735, 16.861]]}, "structure_after_r2SCAN": {"cell_angstrom": [10.5, 10.5, 28.0], "elements": "Si Si O O Si O O Si O Si Si Si O O O O Si Si O O O O Si O O O O O Si O Si O O O O O Si O Si O Si O O O O O O O O O Si O Si Si Si Si O Si O O O O O Si Si O O O O O O Si O Hf O Hf O O O O O O O O O Hf O Hf Hf O O O O O O Hf Hf O Hf Hf O O O O O O Hf Hf O Hf Hf Hf O O Hf O Hf O O Hf O Hf O O Hf Hf O Hf O O O O O O Hf O O O O Hf O Hf O O O Sc O O Ga Ga O Sc O O", "tags": "0110000100011010001011010101101001010110101110000001011100011110110101012221211111212112122112121111211222211121222122222222121122211122112211111111111111", "positions_angstrom": [[4.136, 7.156, 6.487], [8.772, 10.252, 12.575], [7.555, 3.338, 11.319], [8.192, 3.64, 8.806], [0.783, 10.255, 6.139], [3.46, 0.611, 9.171], [5.888, 6.121, 8.706], [5.824, 6.801, 16.769], [10.328, 5.417, 8.084], [1.398, 2.364, 6.633], [1.23, 7.497, 6.058], [5.972, 7.004, 11.739], [8.842, 9.459, 11.175], [1.045, 3.868, 6.209], [3.216, 5.177, 10.924], [9.166, 0.664, 9.004], [3.33, 0.616, 7.564], [4.938, 7.411, 9.103], [6.02, 5.434, 12.231], [4.761, 0.127, 7.025], [6.097, 2.934, 13.329], [5.044, 2.098, 17.091], [5.347, 4.935, 7.684], [2.947, 0.723, 11.918], [4.253, 4.158, 8.593], [5.838, 8.058, 12.945], [7.31, 9.97, 7.24], [1.281, 6.59, 10.072], [8.84, 7.875, 10.881], [4.71, 5.647, 6.368], [8.744, 3.67, 10.3], [0.608, 2.029, 8.014], [0.932, 1.259, 5.504], [1.062, 0.636, 10.207], [3.703, 7.352, 8.046], [5.017, 3.333, 10.967], [5.804, 9.42, 7.309], [2.594, 2.778, 10.192], [9.882, 5.57, 12.238], [8.168, 1.87, 6.859], [10.468, 1.5, 9.405], [9.794, 10.191, 6.736], [8.649, 9.1, 13.74], [7.378, 0.608, 12.614], [2.439, 7.337, 12.393], [0.265, 6.257, 5.615], [1.03, 7.616, 7.688], [5.348, 8.243, 6.24], [2.071, 10.156, 7.158], [5.714, 8.797, 8.812], [7.937, 3.423, 7.232], [9.994, 2.665, 10.411], [8.584, 0.428, 7.483], [2.603, 1.162, 10.42], [3.759, 3.89, 10.125], [2.013, 6.121, 11.435], [6.418, 3.913, 7.055], [10.377, 4.962, 6.522], [2.784, 7.264, 5.63], [4.751, 7.31, 10.696], [9.714, 7.185, 12.092], [9.296, 5.092, 10.806], [9.095, 4.991, 13.517], [0.256, 6.779, 8.853], [6.724, 1.512, 13.769], [7.347, 7.285, 10.94], [2.973, 2.084, 6.934], [9.48, 7.602, 9.42], [0.846, 8.879, 5.288], [0.961, 5.209, 12.317], [8.918, 4.305, 6.277], [6.167, 3.835, 11.966], [3.317, 0.138, 22.596], [9.936, 7.136, 21.133], [5.803, 1.887, 20.833], [8.519, 5.196, 18.44], [5.8, 5.386, 20.84], [4.278, 7.153, 19.026], [7.788, 1.008, 18.062], [7.056, 6.466, 17.742], [7.146, 3.826, 18.847], [3.648, 8.821, 14.664], [0.551, 8.885, 20.84], [1.89, 5.883, 17.802], [0.549, 5.387, 20.846], [0.592, 7.265, 17.211], [9.615, 6.538, 15.934], [2.023, 1.887, 22.225], [4.028, 1.788, 15.349], [8.565, 3.635, 22.601], [8.526, 1.892, 20.637], [5.065, 8.295, 16.885], [1.748, 6.724, 15.375], [3.279, 1.894, 20.641], [7.177, 9.531, 15.912], [9.936, 3.636, 21.13], [0.392, 3.026, 17.353], [3.716, 3.584, 14.818], [1.304, -0.041, 16.278], [8.47, 0.496, 16.369], [5.801, 8.886, 20.838], [1.344, 1.304, 18.177], [10.077, 3.778, 19.002], [3.277, 8.884, 20.644], [3.314, 3.636, 22.599], [8.523, 5.385, 20.644], [2.022, 5.385, 22.23], [3.788, 9.006, 18.269], [7.705, 1.71, 15.022], [5.504, 8.951, 14.637], [2.022, 8.885, 22.228], [8.454, 8.078, 15.347], [8.565, 0.139, 22.591], [8.564, 7.136, 22.603], [7.271, 8.885, 22.226], [9.898, 6.816, 18.754], [9.939, 0.137, 21.124], [6.124, 3.635, 22.651], [3.274, 5.385, 20.643], [7.273, 1.887, 22.221], [3.314, 7.135, 22.598], [4.689, 0.137, 21.126], [6.126, 0.138, 22.651], [0.874, 3.635, 22.657], [3.591, 5.299, 18.543], [7.271, 5.385, 22.228], [9.804, 9.194, 16.515], [3.249, 1.817, 18.44], [0.876, 0.137, 22.651], [0.874, 7.138, 22.66], [6.123, 7.137, 22.653], [2.125, 1.261, 14.882], [4.617, 0.239, 19.044], [2.516, 3.497, 17.463], [4.686, 3.636, 21.126], [8.525, 8.882, 20.643], [9.018, 4.061, 16.761], [3.298, 0.295, 16.895], [0.551, 1.888, 20.838], [4.686, 7.134, 21.127], [4.482, 3.491, 19.09], [6.344, 2.15, 18.663], [1.112, 9.423, 14.457], [0.79, 4.043, 15.586], [1.871, 8.819, 17.601], [2.593, 4.89, 15.711], [5.408, 0.626, 14.33], [10.285, 1.361, 16.27], [2.175, 7.926, 14.077], [9.659, 4.795, 15.202], [10.019, 0.704, 12.844], [1.417, 0.473, 13.158], [6.555, 7.097, 15.304], [4.615, 5.678, 16.793]]}, "run_times": ["melt and quench of 2 cells with the learned potential PET-MAD, 64 runs (154 atoms): 1,962 to 5,348 s each on 4 vCPUs (AMD EPYC, Intel Xeon).", "r²SCAN relaxation, 128 runs (154 atoms): 89 to 797 s each on 16 vCPUs (AMD EPYC, Intel Xeon).", "HSE06 single point, 4 runs (154 atoms): 390 to 873 s each on 16 vCPUs (AMD EPYC, Intel Xeon)."]}